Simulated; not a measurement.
{"formula": "ZnTe", "space_group": "F-43m", "property": "a dopant's or impurity's charge states, levels and formation energy", "of": {"defect": "interstitial Au"}, "series": ["Guests between the atoms in ZnTe (F-43m)", "Au between the atoms in different crystals"], "results": {"r²SCAN+rVV10": {"method": {"name": "r²SCAN+rVV10 supercell at one k-point, searched from several starting structures in PBEsol, corrected for its size, and set against HSE06's band edges, with the energies of the states that are stable or nearly so from a larger supercell of 128 atoms", "program": "VASP 6.6.1 for the supercells and the alignment of the band edges, and our DFT code for the host's permittivities, gap in HSE06 and competing phases, with our own scripts for the search, the relaxations and the size correction", "known_error": "As it's run here, against 10 measured levels of interstitials (all in Si or Ge), this method was 0.08 eV off on average, or 7% of the gap (18% at worst), where guessing mid-gap is 27% off. Any that it didn't find in the gap (2) count as at its edge. That passed our mark. As it's run here, against 33 measured levels of 4d and 5d metals on a site (21 in Si or Ge), this method was 0.18 eV off on average, or 14% of the gap (35% at worst), and mostly too high, where guessing mid-gap is 26% off. Any that it didn't find in the gap (5) count as at its edge. That passed our mark. The tests of the method as it's run here weren't blind: the calculation, and our rules for which values count, were refined after results on those cases had been seen, though nothing was fitted to them. Formation energies were checked only for 8 interstitial 3d metals in Si, and were 0.43 eV (16%) from measured ones on average, and mostly too low.", "formation_energies": "They are VASP's, all lowered by 0.02 eV, which is our DFT code's difference from it on single points at a charge of +1, each with its own elements. That is because VASP's PAW files here are lighter."}, "values": {"host_band_gap_in_HSE06_eV": 2.32, "stable_charges": null, "transition_levels": [{"charges": "+1/0", "above_valence_band_eV": null, "below_conduction_band_eV": null}, {"charges": "0/-1", "above_valence_band_eV": null, "below_conduction_band_eV": null}], "formation_energy_with_fermi_level_at_valence_band_top_eV": {"+1": 0.75, "0": null, "-1": 4.16}, "formation_energy_with_fermi_level_in_mid_gap_eV": null, "growth_for_these_energies": {"favours_the_defect": "most", "chemical_potentials_from_elements_at_0_K_eV": {"Au": 0.0}, "in_equilibrium_with": ["elemental Au"]}, "unpaired_electrons": {"+1": 0, "0": 1, "-1": 0}}, "bader_charges": {"method": "Bader's partition of r²SCAN+rVV10's density in our DFT code, on VASP's structures and spins, in units of e. They are usually much smaller than formal charges.", "by_the_cell's_charge": {"+1": {"guest": -0.3, "nearest_neighbours": [{"element": "Zn", "count": 3, "mean_charge": 0.63, "in_the_perfect_crystal": 0.6}, {"element": "Te", "count": 3, "mean_charge": -0.45, "in_the_perfect_crystal": -0.6}]}, "−1": {"guest": -0.71, "nearest_neighbours": [{"element": "Zn", "count": 4, "mean_charge": 0.65, "in_the_perfect_crystal": 0.6}]}}}, "second_code": {"method": "Our DFT code repeated the stable states in r²SCAN+rVV10 as single points on VASP's structures and spins, with its own PAW files and its own energies of the elements. It then searched each for a lower electronic state, with the spin free and the atoms held. The structures, the band edges, any change in a larger supercell and any hydrogen-like estimate are taken from the first calculation, so those aren't checked. For a localised carrier only the closed shell at its structure was repeated, since its energy is taken from that.", "search_by_charge": {"+1": "It found no state more than 0.05 eV lower.", "−1": "It found no state more than 0.05 eV lower."}}}, "HSE06": {"method": {"name": "HSE06 supercell at one k-point, with the atoms relaxed from where r²SCAN+rVV10 left them after a search in PBEsol, and corrected for its size, with r²SCAN+rVV10's changes of energy in a larger supercell of 128 atoms", "program": "Our DFT code, after the semilocal runs in VASP 6.6.1, with our own scripts for the search, the relaxations and the size correction", "known_error": "As it's run here, against 9 measured levels of interstitials (all in Si or Ge), this method was 0.13 eV off on average, or 12% of the gap (28% at worst), where guessing mid-gap is 26% off. Any that it didn't find in the gap (2) count as at its edge. That missed our pass mark, since it lacked over a fifth of the levels. It gave no value for 1 more. As it's run here, against 33 measured levels of 4d and 5d metals on a site (21 in Si or Ge), this method was 0.12 eV off on average, or 10% of the gap (32% at worst), and mostly too high, where guessing mid-gap is 26% off. Any that it didn't find in the gap (6) count as at its edge. That passed our mark. The tests of the method as it's run here weren't blind: the calculation, and our rules for which values count, were refined after results on those cases had been seen, though nothing was fitted to them."}, "values": {"host_band_gap_eV": 2.32, "stable_charges": [1, 0, -1], "transition_levels": [{"charges": "+1/0"}, {"charges": "0/-1", "above_valence_band_eV": 1.89, "below_conduction_band_eV": 0.43}]}}, "DD-RSH-CAM": {"method": {"name": "DD-RSH-CAM supercell at one k-point, with the atoms relaxed from where r²SCAN+rVV10 left them after a search in PBEsol, and corrected for its size, with r²SCAN+rVV10's changes of energy in a larger supercell of 128 atoms", "program": "Our DFT code, after the semilocal runs in VASP 6.6.1, with our own scripts for the search, the relaxations and the size correction", "known_error": "As it's run here, against 9 measured levels of interstitials (all in Si or Ge), this method was 0.23 eV off on average, or 20% of the gap (54% at worst), and mostly too high, where guessing mid-gap is 26% off. Any that it didn't find in the gap (2) count as at its edge. That missed our pass mark, since it lacked over a fifth of the levels. It gave no value for 1 more. As it's run here, against 31 measured levels of 4d and 5d metals on a site (21 in Si or Ge), this method was 0.17 eV off on average, or 13% of the gap (32% at worst), and mostly too high, where guessing mid-gap is 25% off. Any that it didn't find in the gap (6) count as at its edge. That passed our mark. It gave no value for 2 more. The tests of the method as it's run here weren't blind: the calculation, and our rules for which values count, were refined after results on those cases had been seen, though nothing was fitted to them."}, "values": {"host_band_gap_eV": 2.81, "stable_charges": [1, 0, -1], "transition_levels": [{"charges": "+1/0", "above_valence_band_eV": 1.98, "below_conduction_band_eV": 0.82}, {"charges": "0/-1", "above_valence_band_eV": 2.16, "below_conduction_band_eV": 0.65}], "capture_of_a_carrier": {"charge_before": 0, "captures": "hole", "zero_phonon_line_eV": 1.98, "relaxation_energy_eV": 0.27, "mean_phonon_energy_meV": 18, "huang_rhys_factor": null, "classical_barrier_to_nonradiative_capture_eV": 2.67, "emission_peak_if_radiative_eV": 1.71, "emission_width_at_300_K_eV": 0.29}}}}, "formation_energy_from_the_elements_in_mid_gap": {"about": "The guest comes from its element at 0 K, and any atom that it replaces returns to its own, so no compound limits their chemical potentials. The Fermi level is in the middle of HSE06's gap, and each method has its own lowest charge there. The elements have r²SCAN's structures and magnetic orders in each method, but for weak moments and moves worth under 0.05 eV, and any change that r²SCAN found in a larger supercell is added in each. Unless it's noted otherwise, the r²SCAN and rev-vdW-DF2 values are VASP's, shifted by our DFT code's difference from it on single points in r²SCAN. The HSE06 value comes from the same code and supercells as its levels, with no dispersion forces. The rev-vdW-DF2 value comes from single points in VASP on r²SCAN's structures and spins, at each charge within 0.5 eV of the lowest in r²SCAN. HSE06's and rev-vdW-DF2's formation energies haven't been checked against measurements.", "r²SCAN+rVV10": {"no_value": "It isn't settled in this method."}, "HSE06": {"program": "our DFT code", "charge": 1, "energy_eV": 1.93, "by_charge_with_fermi_level_at_valence_band_top_eV": {"+1": 0.76, "0": 2.56, "−1": 4.46}}, "rev-vdW-DF2": {"no_value": "It isn't settled in this method."}}, "explaining_quantities": {"about": "These are for the first supercell, and the charges that came out stable, except those whose energy is only an estimate. Each functional relaxes from the last one's structure, and stops once it's predicted to gain under 8 meV more (16 in r²SCAN, after its first step), so distances may be a few hundredths of an Å off its own minimum, or still the last one's. One k-point can split bonds that should be equal, by as much as 6% for a soft centre in a narrow gap, and so a splitting of that size doesn't show a real distortion. A guest's move off its site may be false too. Orbitals are Kohn–Sham ones at the supercell's one k-point, which misses the band edges, and count from that functional's own valence-band top with no correction for the cell's charge, so they aren't transition levels. The nearest atoms needn't all be bonded.", "host_band_edges_on_r²SCAN+rVV10's_structure_with_the_mean_potentials_aligned": {"r²SCAN+rVV10": {"valence_band_top_eV": 0.0, "conduction_band_bottom_eV": 1.84}, "HSE06": {"valence_band_top_eV": -0.28, "conduction_band_bottom_eV": 2.05}}, "host_static_permittivity_in_r²SCAN_principal_values": [10.3, 10.3, 10.3], "r²SCAN+rVV10": {"moments_and_shares": "within VASP's atomic spheres", "by_charge": {"+1": {"is_settled": false, "no_atom_moved_in_this_functional": true, "nearest_atoms_Å": {"Zn": [2.58, 2.66, 2.68], "Te": [2.71, 2.72, 2.73]}, "largest_move_of_a_host_atom_Å": 0.26, "the_cell's_moment_μB": 0, "highest_filled_orbital": {"eV": -0.08, "percent_on_the_guest": 2}, "lowest_empty_orbital": {"eV": 1.91, "percent_on_the_guest": 27}}, "0": {"is_settled": false, "nearest_atoms_Å": {"Zn": [2.61, 2.62, 2.62, 2.77], "Te": [2.94, 2.96, 3.07]}, "largest_move_of_a_host_atom_Å": 0.22, "percent_of_the_trapped_carrier_on_the_guest": 36}, "-1": {"is_settled": false, "nearest_atoms_Å": {"Zn": [2.56, 2.56, 2.58, 2.58], "Te": [3.14, 3.18]}, "largest_move_of_a_host_atom_Å": 0.18, "the_cell's_moment_μB": 0, "highest_filled_orbital": {"eV": 1.35, "percent_on_the_guest": 35}, "lowest_empty_orbital": {"eV": 2.54, "percent_on_the_guest": 3}}}}, "HSE06": {"moments_and_shares": "Hirshfeld's and Voronoi's, in our DFT code", "by_charge": {"+1": {"nearest_atoms_Å": {"Zn": [2.6, 2.68, 2.7], "Te": [2.7, 2.71, 2.72]}, "largest_move_of_a_host_atom_Å": 0.25, "the_cell's_moment_μB": 0, "highest_filled_orbital": {"eV": -0.12, "percent_on_the_guest": 1}, "lowest_empty_orbital": {"eV": 2.51, "percent_on_the_guest": 21}}, "0": {"nearest_atoms_Å": {"Zn": [2.66, 2.66, 2.66, 2.66], "Te": [3.08, 3.12, 3.13, 3.15, 3.15, 3.19]}, "largest_move_of_a_host_atom_Å": 0.1, "the_cell's_moment_μB": 1, "moment_on_the_guest_μB": 0.29, "highest_filled_orbital": {"eV": 1.48, "percent_on_the_guest": 28}, "lowest_empty_orbital": {"eV": 2.07, "percent_on_the_guest": 28}}, "-1": {"nearest_atoms_Å": {"Zn": [2.56, 2.57, 2.59, 2.59], "Te": [3.1, 3.17, 3.19, 3.2]}, "largest_move_of_a_host_atom_Å": 0.17, "the_cell's_moment_μB": 0, "highest_filled_orbital": {"eV": 1.62, "percent_on_the_guest": 27}, "lowest_empty_orbital": {"eV": 3.06, "percent_on_the_guest": 3}}}}, "DD-RSH-CAM": {"moments_and_shares": "Hirshfeld's and Voronoi's, in our DFT code", "by_charge": {"+1": {"nearest_atoms_Å": {"Zn": [2.61, 2.69, 2.71], "Te": [2.7, 2.71, 2.72]}, "largest_move_of_a_host_atom_Å": 0.25, "the_cell's_moment_μB": 0, "highest_filled_orbital": {"eV": -0.12, "percent_on_the_guest": 1}, "lowest_empty_orbital": {"eV": 2.87, "percent_on_the_guest": 21}}, "0": {"nearest_atoms_Å": {"Zn": [2.67, 2.67, 2.67, 2.67], "Te": [3.07, 3.12, 3.13, 3.15, 3.15, 3.19]}, "largest_move_of_a_host_atom_Å": 0.1, "the_cell's_moment_μB": 1, "moment_on_the_guest_μB": 0.29, "highest_filled_orbital": {"eV": 1.64, "percent_on_the_guest": 28}, "lowest_empty_orbital": {"eV": 2.45, "percent_on_the_guest": 28}}, "-1": {"nearest_atoms_Å": {"Zn": [2.56, 2.57, 2.59, 2.59], "Te": [3.1, 3.17, 3.19, 3.2]}, "largest_move_of_a_host_atom_Å": 0.17, "the_cell's_moment_μB": 0, "highest_filled_orbital": {"eV": 1.77, "percent_on_the_guest": 27}, "lowest_empty_orbital": {"eV": 3.48, "percent_on_the_guest": 3}}}}}, "structure": {"host": {"relaxed_in": "r²SCAN+rVV10", "relaxed_by": "our DFT code", "cell": {"a": 6.081}, "sites": [["Zn", "4a", 0, 0, 0], ["Te", "4c", 0.25, 0.25, 0.25]], "starting_structure": "a measured one from the Crystallography Open Database"}, "defect_in_r²SCAN+rVV10": {"supercell_vectors_Å": [[9.122, 0.0, -9.122], [0.0, 9.122, -9.122], [9.122, 9.122, 0.0]], "the_16_nearest_atoms_from_the_guest_by_charge_Å": {"+1, not settled": [["Zn", -0.78, -2.34, 0.77], ["Zn", -0.73, 0.87, -2.4], ["Zn", 2.42, 0.82, 0.8], ["Te", -2.43, -0.77, -0.91], ["Te", 0.9, -0.78, 2.45], ["Te", 0.88, 2.45, -0.81], ["Te", -2.18, 2.22, 2.2], ["Zn", 2.3, -2.22, -2.27], ["Te", 0.79, -3.78, -0.77], ["Zn", -3.81, 0.79, 0.72], ["Te", 0.8, -0.73, -3.82], ["Zn", -0.71, 0.79, 3.84], ["Te", 3.85, -0.74, -0.75], ["Zn", -0.72, 3.88, 0.76], ["Te", -2.27, -3.78, 2.3], ["Te", -2.27, 2.35, -3.84]], "0, not settled": [["Zn", -1.35, -1.74, 1.38], ["Zn", 1.8, 1.41, 1.27], ["Zn", -1.27, 1.43, -1.79], ["Zn", 1.64, -1.52, -1.63], ["Te", -2.92, -0.17, -0.25], ["Te", 0.26, -0.17, 2.94], ["Te", 0.28, 3.04, -0.26], ["Te", 0.21, -3.27, -0.19], ["Te", 0.24, -0.11, -3.38], ["Te", 3.39, -0.12, -0.23], ["Zn", -4.33, 1.4, 1.3], ["Zn", -1.28, 1.4, 4.36], ["Zn", -1.27, 4.47, 1.29], ["Te", -2.77, 2.89, 2.79], ["Zn", -4.34, -1.7, -1.8], ["Zn", 1.82, -1.7, 4.36]], "-1, not settled": [["Zn", 1.46, 1.53, 1.44], ["Zn", -1.43, 1.53, -1.47], ["Zn", 1.52, -1.43, -1.51], ["Zn", -1.5, -1.44, 1.52], ["Te", 0.01, -3.14, 0.0], ["Te", -3.18, 0.06, 0.01], ["Te", -0.01, 0.05, 3.2], ["Te", 0.05, 0.06, -3.21], ["Te", 3.22, 0.05, -0.04], ["Te", 0.01, 3.27, -0.02], ["Zn", -1.52, -4.53, -1.55], ["Zn", 1.56, -4.53, 1.53], ["Zn", -4.58, -1.46, -1.54], ["Zn", 1.55, -1.47, 4.58], ["Zn", -1.51, -1.46, -4.6], ["Zn", 4.61, -1.46, 1.51]]}}}, "notes": {"on all the methods": ["Charges from +3 to −1 were calculated, in a supercell of 54 atoms whose images lie 12.9 Å apart. There, at one mean-value k-point, away from Γ, VASP relaxed 92 defect structures with PBEsol, and then, with r²SCAN+rVV10, the best at each charge that the defect held. A relaxation stops, often at its first step in the second functional, once it is predicted to gain under 4 meV more in the first or 8 meV in the second (16 after its first step), and that gain is counted. One that runs out of steps may have up to 50 meV left. The size correction (after Kumagai and Oba) uses a static permittivity of 10.3. Of the structures in PBEsol, 72 began from random places, at charges of +1, 0 and −1. An earlier best structure at each such charge was also relaxed further in PBEsol, towards a tolerance of 0.2 meV. Where PBEsol left other forms near the best there, the lowest few were relaxed in r²SCAN+rVV10 too. Last, four in PBEsol began from the best structure of a nearby charge. That stage found no clearly lower state that is counted. Since the first supercell's size can decide between close structures, one more of them, at a charge of −1, was relaxed in r²SCAN+rVV10 in a larger one too. No clearly lower state came of that.", "Only its likeliest places and some random ones were calculated, so a lower one may have been missed.", "A guest that takes a host atom's site, and leaves that atom between the others, can count as this defect too, but the search often misses such forms. The values aren't compared with those of the two as separate defects, which may cost less.", "Only the nearest neighbours are listed, so longer bonds may be left out.", "Every value leaves out spin–orbit coupling, which in r²SCAN+rVV10 narrows the host's gap by 0.27 eV (15%). It is strong in the 5d shell of Au, so any level or spin that involves that shell is less sure.", "The host was relaxed with its symmetry kept. On a coarser k-mesh that both codes took, VASP's gap with the supercell's PAW files differs from our DFT code's in HSE06 by −0.140 eV (−6.0%), and in DD-RSH-CAM by −0.109 eV (−3.9%). The conduction-band bottom is set by our DFT code's gap, so depths below it from VASP's cells would change by as much against VASP's own.", "DD-RSH-CAM's share of exact exchange comes from the electronic permittivity in r²SCAN, and wasn't made self-consistent. Fitted to the screening in the random-phase approximation on r²SCAN's bands, its inverse range is 1.19 Å⁻¹.", "The search can still miss a lower structure. In 91 settled defects of a random sample, twelve further random starting structures at each charge that they held lowered the least energy at some Fermi level by over 0.1 eV in 11, in r²SCAN's first supercell. The median of those falls was 0.4 eV (17% of the gap), and the largest 1.9 eV. Counting unstable charges too, 27 of 424 states fell by over 0.1 eV. This record's search had one more round than was tested there, and how often that still misses a structure wasn't measured.", "To scale any error here, 0.1 eV is 4.3% of this crystal's gap in HSE06. The tests and other runs of ours that the methods' notes cite mostly used earlier builds of the programs."], "on r²SCAN+rVV10": ["Aligned by the mean electrostatic potential, HSE06's valence-band top lies 0.28 eV below r²SCAN+rVV10's, and its conduction-band bottom 0.21 eV above r²SCAN+rVV10's, whose gap is 1.84 eV with the supercell's settings. Unless it is said below, a deep level stays put while those edges move, so its depth changes by that edge's shift.", "With r²SCAN+rVV10, VASP also relaxed the states that are stable or nearly so in a larger supercell, of 128 atoms whose images lie 17.2 Å apart, and corrected them likewise. That changed their energies by +0.06 eV at +1, −0.02 eV at 0, 0.00 eV at 0 with the electron trapped and −0.10 eV at −1. The results include those changes, while the structures and the relaxation that follows a capture are the first cell's. Any other charge takes the change of the nearest one that was repeated without a trapped carrier. Counting from the valence-band top, the first cell alone gave (+1/0) at 1.67 eV; (0/−1) unsettled at 1.90 eV. Not all of that is settled. A still larger cell might move (0/−1) by up to as much again, either way.", "At a charge of +1, it has 3 Zn at 2.58 to 2.68 Å and 3 Te at 2.72 Å. At a charge of −1, it has 4 Zn at 2.57 Å. At a charge of 0 the defect has the localised electron. 36% of its orbital is on one Au, with 20% in all on three Te nearby. The Au's 3 bonds to Zn, of 2.58 to 2.68 Å, change by between −0.06 and +0.02 Å. The Au moves 1.00 Å relative to those neighbours.", "The following capture's numbers are only for information, and aren't settled, since the energy of one of its two charges isn't. At a charge of 0 the defect can capture a hole from the valence-band top, which frees 1.60 eV. The atoms then move, by 14.7 amu^½ Å in mass-weighted distance, and give 0.52 eV to phonons, so the emission peaks at 1.08 eV. Of that relaxation, 0.08 eV is the correction for the cell's size, mostly for the ions' polarisation beyond it. The motion and its forces are only those within the cell. By the forces that set off that motion, the phonons' mean energy is 11 meV, and so the Huang–Rhys factor is 47. That makes the band 0.18 eV wide at half its height in the cold, and 0.39 eV at 300 K. The two states' parabolas cross 0.57 eV up, which is the classical barrier to capture without light. Any error in HSE06's gap passes into these energies.", "Where Au has a partly filled d or f shell, its levels are less sure, since r²SCAN misplaces such a shell.", "At a charge of 0 the electron is loosely trapped. In our tests such ones came out up to 1.1 eV deeper than in HSE06, so that charge's energy and levels aren't settled. That charge may be the lowest in mid-gap, so the energy there isn't settled.", "These numbers aren't settled, and are only for information. The charges that came out stable are +1, 0 and −1. With the Fermi level at the valence-band top, the formation energy came out at 2.36 eV at a charge of 0. A localised carrier's energy is from an orbital of the distorted cell without it, and moves with its band edge from r²SCAN to HSE06. Counted from the valence-band top, the runs put the level (+1/0) at 1.60 eV and the level (0/−1) at 1.80 eV. In mid-gap the formation energy came out at 1.92 eV.", "The chemical potentials rest on energies at 0 K in r²SCAN+rVV10, by our DFT code, of the elements, the host and any competing phases, each relaxed within its symmetry and searched for lower magnetic states in small cells. Those phases were picked from lists of known and predicted crystals by earlier calculations and learned potentials' estimates, so one may have been missed. Unmeasured cells that seem to be only the host with a little of the guest weren't counted."], "on HSE06": ["Our DFT code then relaxed the perfect cell and four of the defect's structures in HSE06, on the same lattice but without dispersion forces. The perfect cell's atoms hardly moved. The valence-band top is the perfect cell's highest level, moved by HSE06's step from its k-point to the true top, and the gap of 2.3 eV is HSE06's by our DFT code.", "At each structure's end our DFT code searched for a lower electronic state, with the net spin free. The atoms were held in that search, so it can miss a state that is lower only once they have moved. For the states that count it found none more than 0.03 eV lower.", "With r²SCAN+rVV10, VASP also relaxed the states that are stable or nearly so in a larger supercell, of 128 atoms whose images lie 17.2 Å apart, and corrected them likewise. That changed their energies by +0.06 eV at +1, 0.00 eV at 0 and −0.10 eV at −1. HSE06 wasn't run in that cell, and its energies at those charges are given the same changes. A still larger cell might move a level by up to as much again, either way. Any other charge takes the change of the nearest one that was repeated without a trapped carrier. Where its own electron is spread and not trapped, that state takes the change of the one without it.", "As the Fermi level rises through the gap, the defect's charge goes from +1 to 0, then −1. (+1/0) lies 1.80 eV above the valence-band top and 0.52 eV below the conduction-band bottom. (0/−1) lies 1.89 eV above the valence-band top and 0.43 eV below the conduction-band bottom.", "Counting from the valence-band top, the study from r²SCAN+rVV10's energies, in the same gap, has (+1/0) at 1.60 eV; (0/−1) at 1.80 eV. That study's energy at a charge of 0 isn't plain r²SCAN's, whose self-interaction tends to spread a carrier. The trapped electron's energy is taken from its orbital, as calculated in the same structure without that carrier. Not all of that study's levels are settled.", "At a charge of +1, it has 3 Zn at 2.60 to 2.70 Å and 3 Te at 2.71 Å. At a charge of 0, with one unpaired electron, it has 4 Zn at 2.66 Å and 6 Te at 3.08 to 3.19 Å. At a charge of −1, it has 4 Zn at 2.58 Å and 1 Te at 3.10 Å.", "The defect's own relaxation in HSE06 gained 0.01 eV at +1, 0.01 eV at 0 and 0.01 eV at −1. With self-interaction taken out, the study in r²SCAN traps an electron 0.72 eV from the conduction-band bottom, at a charge of 0. Methods can differ by half an eV or more on such a carrier, even on one structure.", "At a charge of 0 the defect can capture a hole from the valence-band top, which frees 1.80 eV. Its luminescence isn't settled, since in one parabola the forces would account for under half of the relaxation within the cell (as where a bond forms or breaks, or more rarely where one k-point sets the two states' unlike orientations apart in energy). The atoms then move, by 19.1 amu^½ Å in mass-weighted distance. Any error in HSE06's gap passes into these energies. The two charges' structures weren't found in matching places and orientations, and copies that are alike in the crystal can differ in energy in this supercell at its one k-point. So the final state was relaxed again from its copy nearest the initial structure, and ended 0.17 eV higher.", "Where Au has a partly filled d or f shell, its levels are less sure, since its starting structures and spins come from semilocal functionals, and a hybrid too can misplace such a shell.", "The charge 0 is stable by only 0.04 eV, which is within this method's error, so it may not be stable at all."], "on DD-RSH-CAM": ["Our DFT code then relaxed the perfect cell and four of the defect's structures in DD-RSH-CAM, on the same lattice but without dispersion forces. The perfect cell's atoms hardly moved. The valence-band top is the perfect cell's highest level, moved by DD-RSH-CAM's step from its k-point to the true top, and the gap of 2.8 eV is DD-RSH-CAM's by our DFT code. DD-RSH-CAM's share of exact exchange falls from 100% at short range to 13% at long range, which is the inverse of the crystal's electronic permittivity, and is half way between at 0.4 Å.", "At each structure's end our DFT code searched for a lower electronic state, with the net spin free. The atoms were held in that search, so it can miss a state that is lower only once they have moved. For the states that count it found none more than 0.03 eV lower.", "With r²SCAN+rVV10, VASP also relaxed the states that are stable or nearly so in a larger supercell, of 128 atoms whose images lie 17.2 Å apart, and corrected them likewise. That changed their energies by +0.06 eV at +1, 0.00 eV at 0 and −0.10 eV at −1. DD-RSH-CAM wasn't run in that cell, and its energies at those charges are given the same changes. A still larger cell might move a level by up to as much again, either way. Any other charge takes the change of the nearest one that was repeated without a trapped carrier. Where its own electron is spread and not trapped, that state takes the change of the one without it.", "As the Fermi level rises through the gap, the defect's charge goes from +1 to 0, then −1. (+1/0) lies 1.98 eV above the valence-band top and 0.82 eV below the conduction-band bottom. (0/−1) lies 2.16 eV above the valence-band top and 0.65 eV below the conduction-band bottom.", "Counting from the valence-band top, the study from r²SCAN+rVV10's energies, in HSE06's gap of 2.3 eV, has (+1/0) at 1.60 eV; (0/−1) at 1.80 eV. That puts (+1/0) 0.72 eV and (0/−1) 0.52 eV below HSE06's conduction-band bottom. That study's energy at a charge of 0 isn't plain r²SCAN's, whose self-interaction tends to spread a carrier. The trapped electron's energy is taken from its orbital, as calculated in the same structure without that carrier. Not all of that study's levels are settled.", "At a charge of +1, it has 3 Zn at 2.61 to 2.71 Å and 3 Te at 2.71 Å. At a charge of 0, with one unpaired electron, it has 4 Zn at 2.67 Å and 6 Te at 3.07 to 3.19 Å. At a charge of −1, it has 4 Zn at 2.58 Å and 1 Te at 3.10 Å.", "The defect's own relaxation in DD-RSH-CAM gained 0.02 eV at +1, 0.01 eV at 0 and 0.01 eV at −1. With self-interaction taken out, the study in r²SCAN traps an electron 0.72 eV from the conduction-band bottom, at a charge of 0. Methods can differ by half an eV or more on such a carrier, even on one structure.", "At a charge of 0 the defect can capture a hole from the valence-band top, which frees 1.98 eV. The atoms then move, by 19.2 amu^½ Å in mass-weighted distance, and give 0.27 eV to phonons, so the emission peaks at 1.71 eV. Of that relaxation, 0.08 eV is the correction for the cell's size, mostly for the ions' polarisation beyond it. The motion and its forces are only those within the cell. By the forces that set off that motion, the phonons' mean energy is 18 meV. That makes the band 0.17 eV wide at half its height in the cold, and 0.29 eV at 300 K. The two states' parabolas cross 2.7 eV up, which is the classical barrier to capture without light. Any error in DD-RSH-CAM's gap passes into these energies. The two charges' structures weren't found in matching places and orientations, and copies that are alike in the crystal can differ in energy in this supercell at its one k-point. So the final state was relaxed again from its copy nearest the initial structure, and ended 0.17 eV higher. The forces lead towards that copy, so the relaxation and distance above are to it. Stiff modes rule the phonons' mean energy, and far softer ones the atoms' motion, so that Huang–Rhys factor can't be trusted. This isn't the light of a transition within Au's own d or f shells, which wasn't calculated. This hybrid's light, as it's calculated here, wasn't checked against measurement.", "Where Au has a partly filled d or f shell, its levels are less sure, since its starting structures and spins come from semilocal functionals, and a hybrid too can misplace such a shell.", "The charge 0 is stable by only 0.09 eV, which is within this method's error, so it may not be stable at all."]}, "run_times": ["HSE06 single point, with a search for lower states, in our DFT code (54 atoms): 16 s on one H200.", "HSE06 relaxation, with a search for lower states, in our DFT code (54 atoms): 15 s on one H200.", "HSE06 band edges of the host in our DFT code (2 atoms): 9 s on 16 vCPUs (AMD EPYC).", "HSE06 relaxation, with a search for lower states, in our DFT code, 5 runs (55 atoms): 239 to 563 s each on 8 vCPUs (AMD EPYC).", "DD-RSH-CAM single point, with a search for lower states, in our DFT code (54 atoms): 28 s on one H100.", "DD-RSH-CAM relaxation, with a search for lower states, in our DFT code (54 atoms): 15 s on one H200.", "DD-RSH-CAM band edges of the host in our DFT code (2 atoms): 7 s on 16 vCPUs (AMD EPYC).", "DD-RSH-CAM relaxation, with a search for lower states, in our DFT code, 5 runs (55 atoms): 350 to 806 s each on 8 vCPUs (AMD EPYC, Intel Xeon).", "HSE06 single point, with a search for lower states, in our DFT code (55 atoms): 110 s on 8 vCPUs (AMD EPYC).", "DD-RSH-CAM single point, with a search for lower states, in our DFT code (55 atoms): 109 s on 8 vCPUs (AMD EPYC).", "HSE06 single point of a reference in our DFT code (1 atoms): 9 s on 8 vCPUs (AMD EPYC).", "r²SCAN+rVV10 single point, with a search for lower states, in our DFT code, 4 runs (54 to 55 atoms): 41 to 59 s each on 8 vCPUs (AMD EPYC).", "r²SCAN+rVV10 single point of a reference in our DFT code (1 atoms): 5 s on 8 vCPUs (AMD EPYC)."]}